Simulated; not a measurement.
{"series": "Ions by the loss of O from PbOFₙ, in the gas", "what_changes": "the number of F ligands, n", "about": "These values are gathered from the members' own records, and the series may have further members that aren't given here. A pair of members is compared in the methods that have both. The methods disagree on it if two put it in opposite orders, each by more than any stated margin, and it's otherwise too close to tell if one is within that margin. Signs are counted likewise. A percentage is null where the mean size is within the margin. Agreement between methods doesn't show that they're right.", "quantities": [{"quantity": "the threshold at 0 K of dissociative attachment, with the electron on what is lost, in eV", "methods_and_checks": ["A threshold is the least energy that an electron has to bring for the parts at rest, with no barrier or resonance calculated, and a negative one means that the step gives out energy. Single points in PySCF, in a triple-zeta basis with diffuse functions (quadruple zeta for CCSD(T)), on ωB97X-D3(BJ) structures, with a shared spin–orbit shift and, unless the value is vertical, zero-point energy. A member may never have been made. Each ion has the lowest form that any start reached. Other isomers weren't searched for, and may lie lower. Thresholds of attachment aren't checked against measurements."], "members": [{"member": "e⁻ + PbO → Pb + O⁻", "note": "ωB97M-V is 0.41 eV from CCSD(T) for this value, so the main value is unsure. One determinant may give only part of the spin–orbit lowering of the free Pb, so thresholds that produce it may be too high.", "ωB97M-V": 2.4, "PBE0-D3(BJ)": 2.46, "r²SCAN-D4": 2.61, "B2GP-PLYP-D3(BJ)": 2.87, "CCSD(T)": 2.81}, {"member": "e⁻ + PbOF → PbF + O⁻", "ωB97M-V": 1.22, "PBE0-D3(BJ)": 1.33, "r²SCAN-D4": 1.41, "B2GP-PLYP-D3(BJ)": 1.26, "CCSD(T)": 1.28}, {"member": "e⁻ + PbOF2 → PbF2 + O⁻", "ωB97M-V": -1.03, "PBE0-D3(BJ)": -0.91, "r²SCAN-D4": -0.78, "B2GP-PLYP-D3(BJ)": -0.97, "CCSD(T)": -0.81}], "agreement": {"margin": 0.05, "all methods": {"on_each_member's_sign": {"agree": 3, "disagree": 0}, "on_each_pair's_order": {"agree": 3, "disagree": 0}}, "PBE0-D3(BJ) against ωB97M-V": {"on_each_member's_sign": {"agree": 3, "disagree": 0}, "on_each_pair's_order": {"agree": 3, "disagree": 0}, "mean_difference": 0.0967, "mean_absolute_difference_as_percent_of_the_mean_size": 6.2, "mean_absolute_difference_in_changes_between_members_as_percent_of_their_mean_size": 1.7}, "r²SCAN-D4 against ωB97M-V": {"on_each_member's_sign": {"agree": 3, "disagree": 0}, "on_each_pair's_order": {"agree": 3, "disagree": 0}, "mean_difference": 0.217, "mean_absolute_difference_as_percent_of_the_mean_size": 14.0, "mean_absolute_difference_in_changes_between_members_as_percent_of_their_mean_size": 1.7}, "B2GP-PLYP-D3(BJ) against ωB97M-V": {"on_each_member's_sign": {"agree": 3, "disagree": 0}, "on_each_pair's_order": {"agree": 3, "disagree": 0}, "mean_difference": 0.19, "mean_absolute_difference_as_percent_of_the_mean_size": 12.3, "mean_absolute_difference_in_changes_between_members_as_percent_of_their_mean_size": 12.5}, "CCSD(T) against ωB97M-V": {"on_each_member's_sign": {"agree": 3, "disagree": 0}, "on_each_pair's_order": {"agree": 3, "disagree": 0}, "mean_difference": 0.23, "mean_absolute_difference_as_percent_of_the_mean_size": 14.8, "mean_absolute_difference_in_changes_between_members_as_percent_of_their_mean_size": 10.2}}}, {"quantity": "the threshold at 0 K of dissociative ionisation, in eV", "methods_and_checks": ["A threshold is the least energy that an electron has to bring for the parts at rest, with no barrier or resonance calculated, and a negative one means that the step gives out energy. Single points in PySCF, in a triple-zeta basis with diffuse functions (quadruple zeta for CCSD(T)), on ωB97X-D3(BJ) structures, with a shared spin–orbit shift and, unless the value is vertical, zero-point energy. A member may never have been made. Each ion has the lowest form that any start reached. Other isomers weren't searched for, and may lie lower. The check that follows covers only the members that are marked as within it. On 16 measured thresholds of dissociative ionisation (of halomethanes, three hydrides and three carbonyls), ωB97M-V is off by a mean of 0.25 eV (2.1%), which passes the limit of 3% that was set beforehand, as do its trends."], "members": [{"member": "e⁻ + PbO → Pb⁺ + O + 2 e⁻", "note": "ωB97M-V is 0.39 eV from CCSD(T) for this value, so the main value is unsure. CCSD(T) is unsure, since its triples move it by 0.66 eV for this value.", "ωB97M-V": 10.79, "PBE0-D3(BJ)": 10.85, "r²SCAN-D4": 11.21, "B2GP-PLYP-D3(BJ)": 11.19, "CCSD(T)": 11.18}, {"member": "e⁻ + PbOF → PbF⁺ + O + 2 e⁻", "ωB97M-V": 10.22, "PBE0-D3(BJ)": 10.25, "r²SCAN-D4": 10.49, "B2GP-PLYP-D3(BJ)": 10.14, "CCSD(T)": 10.17}, {"member": "e⁻ + PbOF2 → PbF2⁺ + O + 2 e⁻", "ωB97M-V": 11.87, "PBE0-D3(BJ)": 11.73, "r²SCAN-D4": 11.9, "B2GP-PLYP-D3(BJ)": 11.96, "CCSD(T)": 12.17}], "agreement": {"margin": 0.05, "all methods": {"on_each_member's_sign": {"agree": 3, "disagree": 0}, "on_each_pair's_order": {"agree": 3, "disagree": 0}}, "PBE0-D3(BJ) against ωB97M-V": {"on_each_member's_sign": {"agree": 3, "disagree": 0}, "on_each_pair's_order": {"agree": 3, "disagree": 0}, "mean_difference": -0.0167, "mean_absolute_difference_as_percent_of_the_mean_size": 0.7, "mean_absolute_difference_in_changes_between_members_as_percent_of_their_mean_size": 12.1}, "r²SCAN-D4 against ωB97M-V": {"on_each_member's_sign": {"agree": 3, "disagree": 0}, "on_each_pair's_order": {"agree": 3, "disagree": 0}, "mean_difference": 0.24, "mean_absolute_difference_as_percent_of_the_mean_size": 2.2, "mean_absolute_difference_in_changes_between_members_as_percent_of_their_mean_size": 23.6}, "B2GP-PLYP-D3(BJ) against ωB97M-V": {"on_each_member's_sign": {"agree": 3, "disagree": 0}, "on_each_pair's_order": {"agree": 3, "disagree": 0}, "mean_difference": 0.137, "mean_absolute_difference_as_percent_of_the_mean_size": 1.7, "mean_absolute_difference_in_changes_between_members_as_percent_of_their_mean_size": 29.1}, "CCSD(T) against ωB97M-V": {"on_each_member's_sign": {"agree": 3, "disagree": 0}, "on_each_pair's_order": {"agree": 3, "disagree": 0}, "mean_difference": 0.213, "mean_absolute_difference_as_percent_of_the_mean_size": 2.3, "mean_absolute_difference_in_changes_between_members_as_percent_of_their_mean_size": 26.7}}}, {"quantity": "the threshold at 0 K of dissociative attachment, with the electron on what remains, in eV", "methods_and_checks": ["A threshold is the least energy that an electron has to bring for the parts at rest, with no barrier or resonance calculated, and a negative one means that the step gives out energy. Single points in PySCF, in a triple-zeta basis with diffuse functions (quadruple zeta for CCSD(T)), on ωB97X-D3(BJ) structures, with a shared spin–orbit shift and, unless the value is vertical, zero-point energy. A member may never have been made. Each ion has the lowest form that any start reached. Other isomers weren't searched for, and may lie lower. Thresholds of attachment aren't checked against measurements."], "members": [{"member": "e⁻ + PbO → Pb⁻ + O", "ωB97M-V": 3.45, "PBE0-D3(BJ)": 3.28, "r²SCAN-D4": 3.44, "B2GP-PLYP-D3(BJ)": 3.81, "CCSD(T)": 3.66}, {"member": "e⁻ + PbOF → PbF⁻ + O", "ωB97M-V": 1.77, "PBE0-D3(BJ)": 1.69, "r²SCAN-D4": 1.82, "B2GP-PLYP-D3(BJ)": 1.71, "CCSD(T)": 1.7}, {"member": "e⁻ + PbOF2 → PbF2⁻ + O", "ωB97M-V": -0.83, "PBE0-D3(BJ)": -0.84, "r²SCAN-D4": -0.61, "B2GP-PLYP-D3(BJ)": -0.85, "CCSD(T)": -0.66}], "agreement": {"margin": 0.05, "all methods": {"on_each_member's_sign": {"agree": 3, "disagree": 0}, "on_each_pair's_order": {"agree": 3, "disagree": 0}}, "PBE0-D3(BJ) against ωB97M-V": {"on_each_member's_sign": {"agree": 3, "disagree": 0}, "on_each_pair's_order": {"agree": 3, "disagree": 0}, "mean_difference": -0.0867, "mean_absolute_difference_as_percent_of_the_mean_size": 4.3, "mean_absolute_difference_in_changes_between_members_as_percent_of_their_mean_size": 3.7}, "r²SCAN-D4 against ωB97M-V": {"on_each_member's_sign": {"agree": 3, "disagree": 0}, "on_each_pair's_order": {"agree": 3, "disagree": 0}, "mean_difference": 0.0867, "mean_absolute_difference_as_percent_of_the_mean_size": 4.6, "mean_absolute_difference_in_changes_between_members_as_percent_of_their_mean_size": 5.4}, "B2GP-PLYP-D3(BJ) against ωB97M-V": {"on_each_member's_sign": {"agree": 3, "disagree": 0}, "on_each_pair's_order": {"agree": 3, "disagree": 0}, "mean_difference": 0.0933, "mean_absolute_difference_as_percent_of_the_mean_size": 7.3, "mean_absolute_difference_in_changes_between_members_as_percent_of_their_mean_size": 9.8}, "CCSD(T) against ωB97M-V": {"on_each_member's_sign": {"agree": 3, "disagree": 0}, "on_each_pair's_order": {"agree": 3, "disagree": 0}, "mean_difference": 0.103, "mean_absolute_difference_as_percent_of_the_mean_size": 7.4, "mean_absolute_difference_in_changes_between_members_as_percent_of_their_mean_size": 6.5}}}]}